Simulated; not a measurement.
{"property": "migration barrier of a dopant or an impurity", "host": "TiO2", "host_structure": "anatase", "guest": "Br", "defect": "interstitial Br", "charge": 1, "unpaired_electrons": 0, "choice_of_charge": "A rough first look in r²SCAN tried the charges +1 and −1. This one was taken as the lowest of those over part of the gap. It needn't be the stable one at a given Fermi level.", "definition": "The highest point of the lowest path that was found on which the guest can travel without end in at least one direction, counted from the defect's lowest form (a form is a relaxed local minimum), at a fixed charge and spin. As for diffusion in equilibrium, the path needn't pass through that form, though a guest that starts there has to get out of it first. The guest may take a host atom's site while that atom stays beside it (within 3.3 Å for the lowest form, unless the path has a lower one, and about 4.7 Å on the way, or 0.3 Å more in the larger cell). It leaves out the energy to form the defect, and any trapping at others.", "method": "Plane-wave PAW DFT in our DFT code, on the host's r²SCAN lattice, with the supercell fixed and all atoms free. Forms were relaxed from many starts and joined by climbing-image elastic bands, in r²SCAN at 420 eV, in 96 sites with one mean-value k-point. The search then went on from its low forms and hops in 216 sites with one mean-value k-point. In all it took 138 relaxations and 108 bands in r²SCAN. r²SCAN's barrier is from single points on the deciding structures, at 520 eV with 2×2×2 k-points. HSE06's adds to each of those the change from r²SCAN to HSE06 in the 96-site cell, where both relaxed the forms and the bands. HSE06 had no search of its own. The barrier has no spin polarisation. Single points at 420 eV, with the searches' k-points, then tested the lowest form and the highest saddle against r²SCAN's triplet and, if that lay under 2.5 eV above, against a start with opposite spins. Warnings about magnetism can come from those. A charged cell has a uniform background, and no correction, which would nearly cancel in a barrier. There is no zero-point, thermal, spin–orbit or added dispersion term.", "known_errors": "Against measured barriers of interstitials, r²SCAN missed 13 in covalent semiconductors, mostly silicon, by 0.11 eV on average (at worst 0.75 too low); 5 of H, Li and He in TiO₂, SnO₂ and In₂O₃ by 0.42 eV on average (at worst 1.15 too low); and 10 loosely measured ones, most in nitrides, by 0.43 eV on average (at worst 1.15 too low). HSE06 did about as well. None was of a halogen or in HfO₂, ZrO₂ or Al₂O₃, and a measured barrier can include trapping or be along a harder direction. The search can miss a lower form or path. A second one, with other random starts and twice the effort, moved 3 of 97 barriers by over 0.1 eV. VASP, on the same structures, came within 0.02 eV of 18 r²SCAN barriers of closed-shell defects in hosts with a gap, on average, and 0.11 at worst.", "migration_barrier_eV": {"r2SCAN": 1.08, "HSE06": 0.94}, "r2SCAN_barrier_is_for_travel": "in all three dimensions", "directions": {"about": "These are r²SCAN's as relaxed, and those by extent count from form A. Directions and planes are in the conventional cell, and stand for their equivalents, which together may span more dimensions than one path does. All but the lowest had a lighter search, and so are upper bounds.", "r2SCAN_barriers_by_extent_of_travel_eV": {"in all three dimensions": 1.08}}, "path": {"about": "Structures and energies here are r²SCAN's as relaxed, before the final single points, and energies count from form A. A letter stands for all of a form's copies by symmetry, and a hop may be taken either way. Up to five of the lowest forms are listed, with those on the path. Other atoms than those named may lie well off their sites.", "forms": {"A": {"r2SCAN_energy_eV": 0.0, "is": "Br between the sites. Nearest to the guest are 2 O at 1.94 to 2.07 Å."}, "B": {"r2SCAN_energy_eV": 0.38, "is": "Br between the sites, with a displaced Ti atom 3.1 Å from it. Nearest to the guest are 2 O at 1.91 to 2.04 Å."}, "C": {"r2SCAN_energy_eV": 0.39, "is": "Br 0.9 Å from a site of O, with a displaced O atom 2.8 Å from it. Nearest to the guest are 3 Ti at 2.43 to 2.59 Å and 10 O at 2.62 to 3.02 Å."}, "D": {"r2SCAN_energy_eV": 0.42, "is": "Br 0.6 Å from a site of O, with a displaced O atom 2.6 Å from it. Nearest to the guest are 3 Ti at 2.39 to 2.56 Å and 7 O at 2.64 to 2.94 Å."}, "E": {"r2SCAN_energy_eV": 0.42, "is": "Br between the sites. Nearest to the guest are 2 O at 1.98 to 2.01 Å and 1 Ti at 2.33 Å."}, "F": {"r2SCAN_energy_eV": 1.01, "is": "Br between the sites. Nearest to the guest are 2 O at 1.92 to 1.93 Å."}}, "hops": [{"hop": 1, "between": ["A", "F"], "largest_moves": "Br by 1.5 Å", "r2SCAN_energies_along_it_eV": [0.0, 0.31, 0.67, 1.02, 1.08, 1.03, 1.01], "is_the_highest": true}, {"hop": 2, "between": ["A", "A"], "largest_moves": "Br by 1.0 Å, O by 0.8 Å and O by 0.8 Å", "r2SCAN_energies_along_it_eV": [0.0, 0.11, 0.27, 0.11, 0.0]}], "a_sequence_of_hops_that_repeats": [1, 1, 2], "at_the_highest_saddle": "Nearest to the guest are 2 O at 1.90 to 2.08 Å.", "in_HSE06": "Its value is from another path than this one, which comes close in r²SCAN."}, "r2SCAN_as_relaxed_by_sites_in_the_supercell_eV": {"96": 1.03, "216": 1.08, "96, for the larger cell's form and saddle": 1.03}, "structures": {"about": "The cells are the host's r²SCAN ones. The atoms are those within 4.5 Å of the guest, in Å from it, as r²SCAN relaxed them. The saddle needn't lie beside the lowest form.", "space_group": "I4_1/amd (141)", "conventional_cell_ang": [[3.778, 0.0, 0.0], [0.0, 3.778, 0.0], [0.0, 0.0, 9.583]], "supercell_ang": [[0.0, 11.334, -9.583], [-11.334, 0.0, -9.583], [-11.334, 0.0, 9.583]], "lowest_form": ["Br 0.00 0.00 0.00", "O 0.00 -1.94 0.11", "O 0.00 2.07 0.04", "Ti -2.06 -1.50 -0.27", "Ti 2.06 -1.51 -0.27", "O 2.40 0.57 -0.77", "O -2.40 0.57 -0.77", "Ti 0.00 -1.44 2.23", "O -0.01 0.51 2.69", "O 1.88 -1.39 1.72", "O -1.89 -1.39 1.72", "O 0.00 0.50 -3.05", "Ti 2.04 2.38 -0.29", "Ti -2.04 2.38 -0.29", "O 1.83 -1.40 -2.20", "O -1.83 -1.40 -2.20", "Ti 0.00 2.40 2.22", "Ti 1.95 0.52 -2.66", "Ti -1.95 0.52 -2.66", "O 1.86 2.36 1.68", "O -1.86 2.37 1.68", "O 1.85 2.40 -2.29", "O -1.85 2.40 -2.28", "O 2.07 -3.33 -0.68", "O -2.08 -3.33 -0.68", "O 3.83 -1.49 0.19", "O -3.84 -1.49 0.19", "O 0.00 -3.30 2.60", "O 0.00 -1.42 4.16", "O 0.00 -3.30 -3.04"], "highest_saddle": ["Br 0.00 0.00 0.00", "O 0.20 -1.04 1.57", "O -0.02 1.17 -1.72", "Ti 2.13 -0.58 1.09", "Ti -2.25 -0.55 0.96", "O -2.31 -0.51 -1.14", "O 2.31 -0.52 -1.18", "O 2.26 1.37 0.58", "O -2.26 1.40 0.54", "Ti 2.11 1.36 -1.46", "Ti -2.08 1.40 -1.48", "O 0.01 -2.31 -1.84", "O -1.94 -2.36 0.51", "O 2.07 -2.39 0.49", "O 0.00 3.08 1.34", "Ti -1.93 -2.36 -1.49", "Ti 1.97 -2.34 -1.48", "O -1.91 -0.44 2.84", "Ti -0.01 -0.50 3.44", "O 1.98 -0.42 3.01", "Ti 1.92 3.18 0.96", "O 1.83 3.23 -1.01", "Ti -1.91 3.21 0.96", "O -1.82 3.25 -1.03", "O -0.01 1.36 3.76", "Ti 0.00 1.36 -3.82", "O 1.90 1.40 -3.38", "O -1.90 1.41 -3.40", "O 3.91 -0.63 1.45", "O -3.95 -0.62 1.39", "O 0.01 -0.52 -4.21", "O 0.02 -4.21 1.36"]}, "warnings_in_any_run_including_those_set_aside": {"cutoff_below_recommended": "The cutoff of 420 eV is below the recommended 500 eV.", "changed_orbitals": "An atom's p, d or f electrons moved to other orbitals or atoms between two SCF runs.", "barrier_in_doubt": "The path is highest at an end point, so it has no barrier, to the accuracy of force_tolerance.", "neb_end_point": "The last end point is at least 0.306 eV higher than another geometry on the same side of the energy maximum, so the barrier from this end point is underestimated.", "lost_moment": "An atom or the cell lost its initial magnetic moment."}, "run_times": ["a first look at one charge, with several r²SCAN relaxations side by side, in our DFT code (97 atoms): 250 s on 16 vCPUs (AMD EPYC).", "a stretch of the search, which is many r²SCAN relaxations and elastic bands, in our DFT code, 5 runs (97 to 217 atoms): 1,565 to 6,622 s each on 16 vCPUs (AMD EPYC).", "r²SCAN single point, in our DFT code, 2 runs (97 atoms): 18 to 22 s each on 16 vCPUs (AMD EPYC).", "r²SCAN single point, at the higher cutoff and on the finer mesh, in our DFT code, 4 runs (217 atoms): 147 to 243 s each on 16 vCPUs (AMD EPYC).", "relaxations in r²SCAN and then in HSE06, in our DFT code (97 atoms): 111 s on 16 vCPUs (AMD EPYC).", "elastic bands in r²SCAN and then in HSE06, with their ends' relaxations, in our DFT code, 3 runs (97 atoms): 486 to 871 s each on 16 vCPUs (AMD EPYC).", "HSE06 single point, in our DFT code (97 atoms): 78 s on 16 vCPUs (AMD EPYC).", "r²SCAN single points that test a closed shell against spin-polarised states, in our DFT code, 3 runs (97 to 217 atoms): 59 to 467 s each on 16 vCPUs (AMD EPYC)."]}